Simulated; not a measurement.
{"formula": "C30H28S2", "space_group": "P-1", "property": "refractive index and optical absorption", "method": {"name": "r²SCAN+rVV10 by independent particles, moved to HSE06's gap, without excitons, local fields, phonons or spin–orbit coupling", "program": "dft", "known_error": "In our tests on three crystals of molecules or rare-gas atoms the refractive index was 6 to 9% too high, partly because their relaxed cells are denser than the measured ones."}, "notes": ["Local fields, which are strong in a molecule or a molecular ion, would lower the index most along its bonds, and can halve the birefringence.", "The onsets rest on HSE06's gap, which is too narrow in such crystals, and leave out excitons, which lower a real edge and so take back much of that error, or reverse it. In our two tests, that gap lay 0.3 and 0.4 eV above the measured edge of absorption.", "Coordinates of k are in the reciprocal axes of the conventional cell.", "The remaining notes are on the crystal's structure and ground state.", "In a crystal of molecules, the gap in r²SCAN+rVV10 was typically 35 to 45% narrower than by G₀W₀ in our tests."], "structure": {"cell": {"a": 5.959, "b": 8.033, "c": 12.714, "alpha": 87.51, "beta": 77.7, "gamma": 74.62}, "sites": [["C", "2i", 0.0405, 0.275, 0.2799], ["C", "2i", 0.0625, 0.803, 0.7871], ["C", "2i", 0.0621, 0.0411, 0.1614], ["C", "2i", 0.0852, 0.5682, 0.6648], ["C", "2i", 0.1923, 0.4329, 0.6172], ["C", "2i", 0.2732, 0.1927, 0.2911], ["C", "2i", 0.292, 0.9558, 0.1742], ["C", "2i", 0.3082, 0.271, 0.5701], ["C", "2i", 0.3118, 0.2613, 0.8943], ["C", "2i", 0.3332, 0.6442, 0.2033], ["C", "2i", 0.3523, 0.7576, 0.016], ["C", "2i", 0.3946, 0.0362, 0.2396], ["C", "2i", 0.402, 0.9646, 0.5111], ["C", "2i", 0.4169, 0.7768, 0.1245], ["C", "2i", 0.4538, 0.7916, 0.478], ["H", "2i", 0.0243, 0.0158, 0.8888], ["H", "2i", 0.1408, 0.6648, 0.2161], ["H", "2i", 0.1655, 0.7601, 0.0242], ["H", "2i", 0.2412, 0.7408, 0.7978], ["H", "2i", 0.2309, 0.3904, 0.93], ["H", "2i", 0.2465, 0.1691, 0.9502], ["H", "2i", 0.2498, 0.2593, 0.8196], ["H", "2i", 0.3285, 0.7135, 0.4883], ["H", "2i", 0.3562, 0.2521, 0.3418], ["H", "2i", 0.3793, 0.6531, 0.2812], ["H", "2i", 0.3924, 0.8586, 0.9606], ["H", "2i", 0.4173, 0.513, 0.1715], ["H", "2i", 0.4582, 0.6338, 0.979], ["H", "2i", 0.4274, 0.0237, 0.7481], ["S", "2i", 0.1494, 0.1142, 0.5736]], "relaxed_in": "r²SCAN+rVV10", "starting_structure": "a measured one from the Crystallography Open Database"}, "values": {"refractive_index_at_long_wavelengths": 1.96, "electronic_permittivity": 3.96, "refractive_index_at_589_nm": 2.15, "refractive_index_at_589_nm_by_polarisation": {"at 30° from c": 1.62, "at 12° from a": 1.87, "at 38° from b": 2.97}, "birefringence_at_long_wavelengths": 0.865, "birefringence_at_589_nm": 1.348, "abbe_number": 3.7, "onset_of_direct_absorption_at_1_per_μm_eV": 2.86, "onset_above_band_gap_eV": 0.11, "onset_of_direct_absorption_at_10_per_μm_eV": 2.86, "direct_absorption_at_589_nm_per_μm": 0, "efficiency_of_an_ideal_solar_cell_0.5_μm_thick_by_direct_absorption_percent": 4.1}, "ground_state": {"method": "r²SCAN+rVV10", "program": "dft", "energy_above_hull_meV_per_atom": 182, "magnetic_order": "none"}, "notes_on_the_results": {"notes": ["Every transition is moved up by 0.55 eV, which makes the least direct gap 2.86 eV, as in HSE06. The band gap in HSE06 is 2.75 eV, and without phonons nothing is absorbed between the two.", "The transition across r²SCAN+rVV10's least direct gap, at the zone-boundary point k = (0.5, 0, 0), is allowed: its Kane energy 2|p|²/m is 3.09 eV, as a mean over polarisations.", "Some polarisation reaches 1 per μm at 2.86 eV, but from 3.15 to 3.52 eV none does, and only at 4.43 eV do they all. The first polarisation lies at 38° from b and the last at 46° from c, 86° apart. In between, the strongest absorption falls back to 0.00 per μm, at 3.24 eV.", "Up to 10 eV, the mean ε₂, smoothed by 0.1 eV, has 6 peaks, of which the lowest in energy and the most prominent are 13 at 3.0 eV, 2.8 at 4.5 eV, 3.0 at 5.9 eV and 1.9 at 6.6 eV.", "The mean indices, the absorption, its onsets and the efficiency are from n and k averaged over the three principal polarisations, whose permittivities are the eigenvalues of the complex tensor. The electronic permittivity is the mean of those eigenvalues in the static limit, and so needn't be the mean index squared.", "Sunlight (AM1.5G) offers 3.5 mA/cm² above the band gap of 2.75 eV, of which a film 500 nm thick on a mirror, with no reflection at its front, absorbs 1.8 by direct transitions. With only the radiative loss of a perfect absorber with that gap, a film's efficiency would be 4.1%.", "At photon energies where a polarisation has a negative ε₁ and an ε₂ under 0.05, it reflects light and hardly absorbs it, so its k counts as zero in the absorption, the onsets and the efficiency. That holds for a uniform film, and for these smeared lines, which have no far tails. Lines with tails could absorb much of that light, and so could a film of very fine grains, unless all three ε₁ are negative. Counting that k would raise the efficiency from 4.1 to 6.0%. Part of the solar current comes from photon energies at which a polarisation has a negative ε₁, and a flat face would reflect over 90% of its light. Leaving those k out would lower the efficiency from 4.1 to 3.6%."]}, "run_times": {"this_property": ["HSE06 single point with band energies (60 atoms, 18 k-points, bands at 6 k-points): 26 s on 32 vCPUs (Intel Xeon).", "r²SCAN+rVV10 single point with independent-particle optics (60 atoms, 32 k-points, 222 bands, k·p interpolation between the k-points): 55 s on 16 vCPUs (Intel Xeon).", "r²SCAN+rVV10 single point with independent-particle optics (60 atoms, 32 k-points, 1 k-point for the optics, 77 empty bands): 34 s on 16 vCPUs (Intel Xeon).", "Together these used 38 vCPU-minutes."]}}